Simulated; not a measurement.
{"material": "amorphous Nb₀.₆Sc₀.₄O₁.₈N₀.₂ on InAs", "family": "amorphous insulators on silicon, germanium and other cubic channels", "design": {"channel": "InAs", "host": "Nb", "guest": "Sc", "share": 0.4, "nitrogen": 0.1}, "what": "one periodic stack of amorphous Nb₀.₆Sc₀.₄O₁.₈N₀.₂ and InAs(001), with two interfaces", "formula": "In48Nb30Sc20As40N12O99", "method": "A stack is periodic, with two abrupt interfaces on InAs(001), and has no native oxide, interlayer, hydrogen or fixed charge. Both of the channel's faces end in In. The insulator has just enough extra anions to take the electrons of the faces' cut bonds. The insulator was melted and quenched between the faces by the learned potential PET-MAD, with every mass set to 25 u, under restraints that keep the channel whole, its back bonds free of anions, the anions apart and the film unpolarised. Then r²SCAN relaxed it for up to about eight steps at one k-point, with the channel's inner planes held, and lined up the two sides by the potentials at their atoms. The insulator's edges are medians over 6 cells of the glass alone, which PET-MAD quenched and r²SCAN relaxed. They are from PBE0 with 1/ε∞ of exact exchange, in one snapshot of PET-MAD's zero-point and 300 K vibrations. The channel's edges are HSE06's at r²SCAN's lattice, with the valence edge raised as spin–orbit coupling raises r²SCAN's. The code is our DFT code, but for the channel's lattice and spin–orbit shift and the glass's ε∞, which are VASP's.", "check_against_measurements": {"summary": "This method failed its check, against internal photoemission from one group on 12 channels and photoemission from seven groups on silicon. Between channels, a change in the insulator's conduction edge over the channel's valence edge was 0.68 eV off (root mean square), where 0.5 was allowed and predicting no change gives 0.70. A change of insulator was 0.69 eV off for electrons, against 0.64, and 0.87 for holes, against 0.92. Without silica, both were about twice as far off as predicting no change. Against internal photoemission, the conduction edges of insulators other than silica lay 0.5 eV too low on silicon, on average, and 0.5 eV too high on germanium. Barriers for holes were 0.7 eV too high on average, and Al₂O₃'s and HfO₂'s on silicon 0.9 to 2.3 eV too high. Nine of the alloy channels weren't compared, SiGe among them. The channel's gap, which the barrier for electrons subtracts, is unchecked, as are the density, the permittivity and the bonds.", "properties": {}}, "caveats": ["The potential feels no long-range field, and it sets where the ions near the interface end up, and so the interface's dipole. Melting eight pairs again in r²SCAN moved their mean barriers by up to 0.7 eV, and the standard errors leave that out.", "A stack has a gap if r²SCAN gives it over 0.3 eV at its one k-point. The others are averaged in, and the mean is unsound if they are the majority.", "By our own rule, a cell is partly crystallised if its cations' strongest Bragg peak is over half a perfect crystal's. Glassy ones have 0.15 to 0.4 of it, and some lie between.", "The hybrid's gaps of these glasses can miss those of real films by about 2 eV either way. Silica's is 9.9 eV against a measured 8.9 (Afanas'ev and Stesmans, 2000)."], "this_stack": {"electron_barrier_ev": 2.093, "hole_barrier_ev": 2.435, "r2scan_gap_at_one_k_point_ev": 1.103}, "mean_of_all_stacks": {"electron_barrier_ev": 2.136, "hole_barrier_ev": 2.397, "percent_with_a_gap": 100.0}, "partly_crystallised": false, "strongest_bragg_peak_of_the_cations": 0.176, "mean_atom_of_the_channel_faces": {"bonds_to_insulator_anions": 2.438, "bonds_to_insulator_cations": 0.062, "bonds_along_the_face": 0.0, "share_with_under_four_bonds": 0.0}, "largest_force_left_ev_angstrom": 0.448, "quench_ps": 14.4, "structure_from_learned_potential": {"lattice_angstrom": [[12.219, 0.0, 0.0], [0.0, 12.219, 0.0], [0.0, 0.0, 34.194]], "sites_fractional": [["In", 0.9982, 0.062, 0.4671], ["In", 0.23, 0.2528, 0.4378], ["In", 0.0172, 0.569, 0.4508], ["In", 0.2546, 0.7391, 0.446], ["In", 0.4666, 0.9761, 0.4353], ["In", 0.7627, 0.2925, 0.4436], ["In", 0.5128, 0.5004, 0.4394], ["In", 0.7114, 0.7362, 0.4547], ["As", 0.1042, 0.3925, 0.4029], ["As", 0.3636, 0.1288, 0.3975], ["As", 0.1183, 0.8861, 0.4137], ["As", 0.3726, 0.6167, 0.3986], ["As", 0.6278, 0.3758, 0.3936], ["As", 0.8771, 0.1355, 0.4069], ["As", 0.6171, 0.8609, 0.4002], ["As", 0.8624, 0.6405, 0.4046], ["In", 0.0016, 0.252, 0.3574], ["In", 0.2374, 0.99, 0.3582], ["In", 0.003, 0.7597, 0.3609], ["In", 0.2429, 0.4928, 0.3563], ["In", 0.4971, 0.247, 0.3546], ["In", 0.7509, 0.9992, 0.3597], ["In", 0.4947, 0.7412, 0.3545], ["In", 0.7585, 0.5081, 0.3556], ["As", 0.125, 0.125, 0.3127], ["As", 0.375, 0.375, 0.3127], ["As", 0.125, 0.625, 0.3127], ["As", 0.375, 0.875, 0.3127], ["As", 0.625, 0.125, 0.3127], ["As", 0.875, 0.375, 0.3127], ["As", 0.625, 0.625, 0.3127], ["As", 0.875, 0.875, 0.3127], ["In", 0.0, 0.0, 0.268], ["In", 0.25, 0.25, 0.268], ["In", 0.0, 0.5, 0.268], ["In", 0.25, 0.75, 0.268], ["In", 0.5, 0.0, 0.268], ["In", 0.75, 0.25, 0.268], ["In", 0.5, 0.5, 0.268], ["In", 0.75, 0.75, 0.268], ["As", 0.125, 0.375, 0.2233], ["As", 0.375, 0.125, 0.2233], ["As", 0.125, 0.875, 0.2233], ["As", 0.375, 0.625, 0.2233], ["As", 0.625, 0.375, 0.2233], ["As", 0.875, 0.125, 0.2233], ["As", 0.625, 0.875, 0.2233], ["As", 0.875, 0.625, 0.2233], ["In", 0.0, 0.25, 0.1787], ["In", 0.25, 0.0, 0.1787], ["In", 0.0, 0.75, 0.1787], ["In", 0.25, 0.5, 0.1787], ["In", 0.5, 0.25, 0.1787], ["In", 0.75, 0.0, 0.1787], ["In", 0.5, 0.75, 0.1787], ["In", 0.75, 0.5, 0.1787], ["As", 0.125, 0.125, 0.134], ["As", 0.375, 0.375, 0.134], ["As", 0.125, 0.625, 0.134], ["As", 0.375, 0.875, 0.134], ["As", 0.625, 0.125, 0.134], ["As", 0.875, 0.375, 0.134], ["As", 0.625, 0.625, 0.134], ["As", 0.875, 0.875, 0.134], ["In", 0.0041, 0.9994, 0.0888], ["In", 0.2482, 0.2521, 0.0902], ["In", 0.9979, 0.5025, 0.0906], ["In", 0.2424, 0.763, 0.0885], ["In", 0.4944, 0.0048, 0.0884], ["In", 0.7465, 0.2523, 0.0887], ["In", 0.5037, 0.4988, 0.0885], ["In", 0.748, 0.7517, 0.0905], ["As", 0.1341, 0.389, 0.0471], ["As", 0.3598, 0.1263, 0.0418], ["As", 0.1255, 0.8853, 0.0383], ["As", 0.3807, 0.6413, 0.0468], ["As", 0.6325, 0.3818, 0.0407], ["As", 0.8801, 0.1299, 0.0462], ["As", 0.639, 0.8931, 0.0461], ["As", 0.8632, 0.6163, 0.0482], ["In", 0.9985, 0.2679, 0.0063], ["In", 0.2151, 0.043, 0.989], ["In", 0.9801, 0.7485, 0.0059], ["In", 0.2459, 0.5365, 0.0031], ["In", 0.4779, 0.2731, 0.0059], ["In", 0.7986, 0.9772, 0.0001], ["In", 0.5327, 0.7478, 0.0081], ["In", 0.7622, 0.5011, 0.9899], ["Nb", 0.5738, 0.1097, 0.5079], ["N", 0.9601, 0.3964, 0.5845], ["Sc", 0.5238, 0.7425, 0.7563], ["Sc", 0.9797, 0.0541, 0.5767], ["O", 0.1212, 0.0846, 0.8854], ["Nb", 0.2778, 0.0825, 0.8858], ["O", 0.3599, 0.737, 0.5572], ["O", 0.932, 0.268, 0.5096], ["Sc", 0.1455, 0.4311, 0.6076], ["Nb", 0.9206, 0.8801, 0.7464], ["O", 0.8602, 0.4187, 0.8606], ["Nb", 0.3363, 0.6043, 0.8949], ["Nb", 0.0171, 0.4425, 0.8481], ["O", 0.7038, 0.1842, 0.4867], ["Nb", 0.7873, 0.6221, 0.784], ["O", 0.4869, 0.0712, 0.7886], ["O", 0.3975, 0.4322, 0.7014], ["O", 0.781, 0.3126, 0.6434], ["O", 0.8162, 0.4843, 0.7641], ["O", 0.4221, 0.0396, 0.7078], ["Nb", 0.9286, 0.0277, 0.6641], ["O", 0.5783, 0.8662, 0.7223], ["O", 0.3518, 0.3991, 0.8869], ["N", 0.6568, 0.0967, 0.7289], ["Sc", 0.2083, 0.4917, 0.5139], ["O", 0.2695, 0.8696, 0.7088], ["Nb", 0.0786, 0.5936, 0.6898], ["O", 0.269, 0.3329, 0.4908], ["Sc", 0.8266, 0.5693, 0.8929], ["Nb", 0.4918, 0.1394, 0.7372], ["O", 0.1047, 0.7139, 0.7223], ["O", 0.1769, 0.6033, 0.47], ["O", 0.5881, 0.9705, 0.6521], ["O", 0.2544, 0.3063, 0.625], ["O", 0.881, 0.5934, 0.9529], ["N", 0.2681, 0.2081, 0.9253], ["O", 0.3878, 0.7665, 0.484], ["O", 0.4248, 0.0783, 0.6123], ["O", 0.3765, 0.8568, 0.6352], ["O", 0.5175, 0.7692, 0.9469], ["Sc", 0.3429, 0.5774, 0.6873], ["Nb", 0.6102, 0.6399, 0.9279], ["O", 0.9511, 0.222, 0.7372], ["Nb", 0.5733, 0.0551, 0.6023], ["N", 0.2719, 0.3993, 0.7948], ["N", 0.3108, 0.1753, 0.8428], ["O", 0.5384, 0.9976, 0.9153], ["O", 0.0272, 0.4853, 0.505], ["O", 0.2652, 0.7201, 0.7789], ["Sc", 0.2693, 0.6691, 0.6006], ["O", 0.633, 0.6238, 0.9852], ["Nb", 0.6196, 0.1202, 0.9264], ["Nb", 0.0116, 0.5096, 0.9503], ["Sc", 0.8082, 0.2605, 0.8599], ["O", 0.5691, 0.5619, 0.5527], ["Nb", 0.3928, 0.9629, 0.8105], ["N", 0.3636, 0.9586, 0.8652], ["O", 0.5505, 0.8032, 0.535], ["O", 0.4003, 0.2553, 0.7538], ["O", 0.0276, 0.6848, 0.566], ["O", 0.8023, 0.2198, 0.8064], ["O", 0.8755, 0.1763, 0.5855], ["O", 0.068, 0.5535, 0.8166], ["O", 0.8288, 0.5557, 0.5367], ["O", 0.9505, 0.9354, 0.6189], ["O", 0.9773, 0.6629, 0.6573], ["O", 0.374, 0.512, 0.5091], ["Nb", 0.5564, 0.5874, 0.6068], ["Nb", 0.2764, 0.3581, 0.9347], ["Nb", 0.9242, 0.3685, 0.7477], ["O", 0.3534, 0.3774, 0.9817], ["Sc", 0.4245, 0.8739, 0.69], ["Sc", 0.8139, 0.1455, 0.7591], ["O", 0.7688, 0.2971, 0.724], ["O", 0.3003, 0.9876, 0.9402], ["O", 0.5579, 0.3992, 0.4876], ["O", 0.1223, 0.1132, 0.5623], ["O", 0.4936, 0.3361, 0.5744], ["Nb", 0.4051, 0.883, 0.5285], ["O", 0.7503, 0.3543, 0.5484], ["O", 0.4651, 0.8355, 0.7987], ["O", 0.2605, 0.95, 0.7842], ["O", 0.0521, 0.3474, 0.6504], ["Nb", 0.9254, 0.29, 0.6233], ["O", 0.2161, 0.0585, 0.6421], ["O", 0.2922, 0.9477, 0.5604], ["Nb", 0.9144, 0.4073, 0.5305], ["O", 0.0506, 0.8665, 0.7749], ["O", 0.7588, 0.7612, 0.5132], ["O", 0.1619, 0.8199, 0.6137], ["O", 0.4118, 0.604, 0.6288], ["O", 0.9647, 0.7155, 0.4849], ["O", 0.5306, 0.2173, 0.953], ["Nb", 0.1919, 0.2172, 0.5315], ["Sc", 0.6507, 0.3259, 0.5945], ["O", 0.9883, 0.3652, 0.7957], ["O", 0.3694, 0.9692, 0.4859], ["O", 0.1412, 0.1542, 0.4801], ["O", 0.2821, 0.5836, 0.8464], ["O", 0.7325, 0.0774, 0.9583], ["N", 0.785, 0.0872, 0.6713], ["Sc", 0.4151, 0.8854, 0.9183], ["Sc", 0.4277, 0.3481, 0.5176], ["N", 0.1263, 0.3329, 0.8676], ["Nb", 0.682, 0.965, 0.6967], ["Nb", 0.6856, 0.8018, 0.5671], ["O", 0.8427, 0.9822, 0.7719], ["O", 0.3235, 0.7482, 0.9049], ["O", 0.8632, 0.7356, 0.7575], ["Sc", 0.2138, 0.5656, 0.792], ["N", 0.1914, 0.572, 0.6524], ["Nb", 0.6922, 0.2237, 0.6852], ["O", 0.8904, 0.8596, 0.9768], ["O", 0.3323, 0.21, 0.5514], ["O", 0.6397, 0.6472, 0.7764], ["Sc", 0.9913, 0.769, 0.6134], ["Sc", 0.8073, 0.1804, 0.5321], ["O", 0.1468, 0.3486, 0.5518], ["Nb", 0.1945, 0.8276, 0.7528], ["N", 0.6394, 0.7173, 0.6098], ["O", 0.9361, 0.221, 0.8982], ["O", 0.6847, 0.9444, 0.5841], ["O", 0.6496, 0.1497, 0.5593], ["O", 0.4677, 0.1985, 0.4903], ["O", 0.2022, 0.2775, 0.712], ["O", 0.5045, 0.0084, 0.5486], ["O", 0.6276, 0.468, 0.626], ["O", 0.0037, 0.4676, 0.716], ["O", 0.4909, 0.5872, 0.8963], ["O", 0.2614, 0.5365, 0.9388], ["Nb", 0.2637, 0.9386, 0.6147], ["O", 0.2305, 0.5255, 0.7323], ["O", 0.0907, 0.6107, 0.9834], ["Sc", 0.6812, 0.4841, 0.5108], ["O", 0.2168, 0.5428, 0.5707], ["O", 0.5974, 0.9957, 0.4748], ["O", 0.6993, 0.5051, 0.9276], ["O", 0.5472, 0.2523, 0.6985], ["O", 0.8483, 0.7812, 0.5775], ["O", 0.9153, 0.3968, 0.9769], ["O", 0.6784, 0.1946, 0.884], ["O", 0.9179, 0.0447, 0.5217], ["O", 0.0795, 0.1512, 0.9668], ["O", 0.8054, 0.428, 0.477], ["Nb", 0.2993, 0.3679, 0.7367], ["Nb", 0.9051, 0.6897, 0.5328], ["Sc", 0.3916, 0.2411, 0.6051], ["O", 0.7168, 0.702, 0.8999], ["O", 0.8198, 0.6256, 0.8354], ["Sc", 0.4596, 0.649, 0.5171], ["O", 0.6016, 0.6138, 0.4754], ["O", 0.1154, 0.3651, 0.9463], ["O", 0.0037, 0.9688, 0.708], ["O", 0.4289, 0.7067, 0.7108], ["Nb", 0.2736, 0.326, 0.843], ["N", 0.0091, 0.5333, 0.8964], ["Nb", 0.0779, 0.2141, 0.913], ["N", 0.0045, 0.1453, 0.6424], ["O", 0.8122, 0.8815, 0.6981], ["O", 0.604, 0.1928, 0.6286], ["Sc", 0.1575, 0.2139, 0.6606]]}, "structure_after_r2scan": {"lattice_angstrom": [[12.219, 0.0, 0.0], [0.0, 12.219, 0.0], [0.0, 0.0, 34.194]], "sites_fractional": [["In", 0.9786, 0.098, 0.4723], ["In", 0.238, 0.247, 0.4353], ["In", 0.0135, 0.57, 0.4519], ["In", 0.2523, 0.7283, 0.4394], ["In", 0.4486, 0.9226, 0.451], ["In", 0.7394, 0.2904, 0.4475], ["In", 0.4943, 0.503, 0.4458], ["In", 0.7148, 0.7306, 0.4561], ["As", 0.1055, 0.3877, 0.4036], ["As", 0.3726, 0.1031, 0.4053], ["As", 0.1165, 0.8798, 0.4115], ["As", 0.3727, 0.6072, 0.3945], ["As", 0.6103, 0.3779, 0.3969], ["As", 0.8667, 0.1413, 0.4081], ["As", 0.6159, 0.8629, 0.4042], ["As", 0.8608, 0.6359, 0.4047], ["In", 0.9989, 0.2499, 0.3584], ["In", 0.2388, 0.9886, 0.3596], ["In", 0.0029, 0.7569, 0.3608], ["In", 0.2382, 0.4869, 0.3551], ["In", 0.4897, 0.2365, 0.3578], ["In", 0.7472, 0.9967, 0.3612], ["In", 0.4978, 0.7435, 0.3561], ["In", 0.7503, 0.5002, 0.3574], ["As", 0.125, 0.125, 0.3127], ["As", 0.375, 0.375, 0.3127], ["As", 0.125, 0.625, 0.3127], ["As", 0.375, 0.875, 0.3127], ["As", 0.625, 0.125, 0.3127], ["As", 0.875, 0.375, 0.3127], ["As", 0.625, 0.625, 0.3127], ["As", 0.875, 0.875, 0.3127], ["In", 0.0, 0.0, 0.268], ["In", 0.25, 0.25, 0.268], ["In", 0.0, 0.5, 0.268], ["In", 0.25, 0.75, 0.268], ["In", 0.5, 0.0, 0.268], ["In", 0.75, 0.25, 0.268], ["In", 0.5, 0.5, 0.268], ["In", 0.75, 0.75, 0.268], ["As", 0.125, 0.375, 0.2233], ["As", 0.375, 0.125, 0.2233], ["As", 0.125, 0.875, 0.2233], ["As", 0.375, 0.625, 0.2233], ["As", 0.625, 0.375, 0.2233], ["As", 0.875, 0.125, 0.2233], ["As", 0.625, 0.875, 0.2233], ["As", 0.875, 0.625, 0.2233], ["In", 0.0, 0.25, 0.1787], ["In", 0.25, 0.0, 0.1787], ["In", 0.0, 0.75, 0.1787], ["In", 0.25, 0.5, 0.1787], ["In", 0.5, 0.25, 0.1787], ["In", 0.75, 0.0, 0.1787], ["In", 0.5, 0.75, 0.1787], ["In", 0.75, 0.5, 0.1787], ["As", 0.125, 0.125, 0.134], ["As", 0.375, 0.375, 0.134], ["As", 0.125, 0.625, 0.134], ["As", 0.375, 0.875, 0.134], ["As", 0.625, 0.125, 0.134], ["As", 0.875, 0.375, 0.134], ["As", 0.625, 0.625, 0.134], ["As", 0.875, 0.875, 0.134], ["In", 0.0049, 0.9984, 0.0881], ["In", 0.25, 0.2501, 0.0892], ["In", 0.9988, 0.501, 0.0898], ["In", 0.2459, 0.7594, 0.0879], ["In", 0.4957, 0.0033, 0.088], ["In", 0.7471, 0.2513, 0.0882], ["In", 0.5037, 0.4989, 0.0877], ["In", 0.7498, 0.7495, 0.0899], ["As", 0.1355, 0.3877, 0.0456], ["As", 0.3603, 0.1208, 0.0406], ["As", 0.128, 0.8822, 0.0378], ["As", 0.3824, 0.64, 0.0439], ["As", 0.6332, 0.3808, 0.04], ["As", 0.8794, 0.1274, 0.0448], ["As", 0.6401, 0.8906, 0.0452], ["As", 0.863, 0.6132, 0.0468], ["In", 0.001, 0.2643, 0.005], ["In", 0.2172, 0.0356, 0.9874], ["In", 0.9831, 0.745, 0.005], ["In", 0.2441, 0.535, 0.0008], ["In", 0.4779, 0.27, 0.0059], ["In", 0.7986, 0.9731, 0.9985], ["In", 0.5367, 0.7465, 0.0048], ["In", 0.7624, 0.4968, 0.9881], ["Nb", 0.5698, 0.0986, 0.5133], ["N", 0.9641, 0.3828, 0.5832], ["Sc", 0.5393, 0.7332, 0.7571], ["Sc", 0.983, 0.0538, 0.578], ["O", 0.1204, 0.0786, 0.8839], ["Nb", 0.2767, 0.0756, 0.8821], ["O", 0.344, 0.7385, 0.5557], ["O", 0.9254, 0.2581, 0.5076], ["Sc", 0.1438, 0.4238, 0.6059], ["Nb", 0.9458, 0.8438, 0.7371], ["O", 0.8576, 0.4021, 0.8595], ["Nb", 0.3336, 0.5998, 0.8928], ["Nb", 0.0137, 0.4334, 0.8453], ["O", 0.6989, 0.1669, 0.4894], ["Nb", 0.7982, 0.6043, 0.7821], ["O", 0.4961, 0.0679, 0.792], ["O", 0.4098, 0.4366, 0.7044], ["O", 0.7998, 0.3159, 0.6521], ["O", 0.8217, 0.47, 0.761], ["O", 0.4469, 0.0119, 0.7124], ["Nb", 0.9549, 0.0172, 0.665], ["O", 0.6166, 0.8453, 0.7242], ["O", 0.3426, 0.4016, 0.8835], ["N", 0.6723, 0.0829, 0.7334], ["Sc", 0.2148, 0.4882, 0.5109], ["O", 0.2841, 0.8604, 0.6942], ["Nb", 0.0858, 0.5838, 0.6895], ["O", 0.2797, 0.3306, 0.4884], ["Sc", 0.8253, 0.5528, 0.8907], ["Nb", 0.512, 0.1215, 0.7387], ["O", 0.0957, 0.727, 0.7148], ["O", 0.175, 0.602, 0.4693], ["O", 0.6166, 0.9626, 0.6591], ["O", 0.2497, 0.3015, 0.6239], ["O", 0.8799, 0.5856, 0.95], ["N", 0.2723, 0.2071, 0.9195], ["O", 0.4053, 0.7571, 0.4681], ["O", 0.4545, 0.1064, 0.627], ["O", 0.408, 0.8711, 0.6312], ["O", 0.5231, 0.7675, 0.9437], ["Sc", 0.348, 0.5766, 0.6884], ["Nb", 0.6107, 0.633, 0.9253], ["O", 0.9746, 0.2095, 0.7349], ["Nb", 0.5881, 0.0546, 0.6105], ["N", 0.2784, 0.3967, 0.7942], ["N", 0.3081, 0.1656, 0.8384], ["O", 0.5281, 0.0014, 0.9115], ["O", 0.0273, 0.477, 0.5039], ["O", 0.2636, 0.7238, 0.7691], ["Sc", 0.2602, 0.6577, 0.6009], ["O", 0.6356, 0.6215, 0.9827], ["Nb", 0.615, 0.1184, 0.925], ["Nb", 0.0113, 0.5043, 0.9486], ["Sc", 0.8142, 0.241, 0.8593], ["O", 0.5619, 0.5671, 0.5532], ["Nb", 0.3959, 0.9577, 0.8074], ["N", 0.3553, 0.9463, 0.8611], ["O", 0.539, 0.8037, 0.5424], ["O", 0.4109, 0.2417, 0.7509], ["O", 0.0271, 0.6839, 0.569], ["O", 0.8283, 0.165, 0.811], ["O", 0.8698, 0.1692, 0.5893], ["O", 0.0715, 0.5403, 0.8129], ["O", 0.832, 0.5473, 0.5396], ["O", 0.9657, 0.9306, 0.6179], ["O", 0.9765, 0.6364, 0.6566], ["O", 0.3839, 0.5165, 0.5028], ["Nb", 0.5533, 0.5834, 0.6076], ["Nb", 0.2765, 0.3539, 0.9335], ["Nb", 0.9357, 0.3537, 0.7453], ["O", 0.3526, 0.3717, 0.9807], ["Sc", 0.4697, 0.8604, 0.6853], ["Sc", 0.8396, 0.1216, 0.759], ["O", 0.7865, 0.2792, 0.7311], ["O", 0.2991, 0.9844, 0.9374], ["O", 0.5656, 0.3904, 0.49], ["O", 0.1181, 0.118, 0.5583], ["O", 0.4961, 0.329, 0.5761], ["Nb", 0.3886, 0.8944, 0.5518], ["O", 0.7502, 0.3479, 0.5508], ["O", 0.4701, 0.8312, 0.7964], ["O", 0.2745, 0.9498, 0.7732], ["O", 0.0549, 0.3451, 0.6514], ["Nb", 0.9307, 0.2841, 0.625], ["O", 0.2234, 0.0563, 0.6522], ["O", 0.2732, 0.9502, 0.5812], ["Nb", 0.9149, 0.4005, 0.5296], ["O", 0.0638, 0.8615, 0.7713], ["O", 0.752, 0.752, 0.517], ["O", 0.1635, 0.797, 0.6248], ["O", 0.4083, 0.6044, 0.6286], ["O", 0.9563, 0.7089, 0.4881], ["O", 0.5298, 0.2163, 0.9526], ["Nb", 0.1943, 0.2162, 0.5287], ["Sc", 0.6537, 0.3202, 0.5971], ["O", 0.9791, 0.3484, 0.796], ["O", 0.3531, 0.9456, 0.5044], ["O", 0.1396, 0.1582, 0.4779], ["O", 0.2877, 0.5963, 0.8424], ["O", 0.7248, 0.0671, 0.9565], ["N", 0.8159, 0.0781, 0.6817], ["Sc", 0.4137, 0.8811, 0.9156], ["Sc", 0.434, 0.3412, 0.518], ["N", 0.1203, 0.3218, 0.8636], ["Nb", 0.7199, 0.9491, 0.7024], ["Nb", 0.6796, 0.7959, 0.5701], ["O", 0.8453, 0.9468, 0.7548], ["O", 0.3221, 0.7405, 0.9073], ["O", 0.8803, 0.7104, 0.7531], ["Sc", 0.2167, 0.5646, 0.79], ["N", 0.1942, 0.5592, 0.6508], ["Nb", 0.7132, 0.2102, 0.6894], ["O", 0.8931, 0.8565, 0.9758], ["O", 0.3341, 0.2035, 0.5498], ["O", 0.6503, 0.6342, 0.7779], ["Sc", 0.9839, 0.7587, 0.618], ["Sc", 0.8007, 0.1763, 0.5363], ["O", 0.1515, 0.348, 0.5481], ["Nb", 0.2024, 0.8344, 0.7434], ["N", 0.6329, 0.7139, 0.6139], ["O", 0.9345, 0.2113, 0.9014], ["O", 0.6855, 0.9386, 0.5865], ["O", 0.6476, 0.1469, 0.5632], ["O", 0.4694, 0.1885, 0.4926], ["O", 0.2118, 0.2835, 0.7127], ["O", 0.4971, 0.0152, 0.5614], ["O", 0.6277, 0.4633, 0.6255], ["O", 0.0156, 0.4613, 0.7175], ["O", 0.4874, 0.5818, 0.8957], ["O", 0.2582, 0.5296, 0.937], ["Nb", 0.2582, 0.9161, 0.6381], ["O", 0.232, 0.532, 0.7302], ["O", 0.0893, 0.6094, 0.9811], ["Sc", 0.6792, 0.4857, 0.5134], ["O", 0.2199, 0.5343, 0.5683], ["O", 0.5815, 0.9725, 0.4861], ["O", 0.6966, 0.4966, 0.9267], ["O", 0.5656, 0.2343, 0.6998], ["O", 0.8427, 0.7704, 0.582], ["O", 0.9166, 0.392, 0.9754], ["O", 0.6767, 0.1916, 0.8831], ["O", 0.9093, 0.0438, 0.5248], ["O", 0.0853, 0.1462, 0.966], ["O", 0.8009, 0.423, 0.4797], ["Nb", 0.3175, 0.3588, 0.7384], ["Nb", 0.9016, 0.6848, 0.5366], ["Sc", 0.3841, 0.2362, 0.6032], ["O", 0.7149, 0.6871, 0.8942], ["O", 0.8392, 0.6055, 0.8328], ["Sc", 0.4585, 0.6676, 0.5144], ["O", 0.602, 0.6114, 0.4771], ["O", 0.1166, 0.3569, 0.9436], ["O", 0.0434, 0.9494, 0.7033], ["O", 0.4486, 0.705, 0.7094], ["Nb", 0.27, 0.317, 0.8418], ["N", 0.0097, 0.5196, 0.8945], ["Nb", 0.078, 0.2066, 0.9122], ["N", 0.016, 0.1401, 0.6401], ["O", 0.8509, 0.8631, 0.6862], ["O", 0.6578, 0.18, 0.6328], ["Sc", 0.1613, 0.2146, 0.6631]]}, "definitions": "The barrier for holes is the channel's valence edge less the insulator's, and that for electrons is the insulator's conduction edge less the channel's. By our own rule, the glass's valence edge passes over one filled level for every 20 anions, which in oxides usually puts it 0.2 to 0.7 eV under the highest, and with nitrogen can put it further. Its conduction edge passes over up to as many empty levels that are spread over fewer than ten atoms.", "run_times": ["r²SCAN and HSE06 on the channel's crystal in our DFT code (8 atoms): 52 s on 16 vCPUs (AMD EPYC).", "melt, quench and vibrations of the glass with PET-MAD, 6 runs (105 atoms): 1,361 to 3,015 s each on 4 vCPUs (AMD EPYC, Intel Xeon).", "r²SCAN relaxation of the glass in our DFT code, 6 runs (105 atoms): 196 to 977 s each on 16 vCPUs (AMD EPYC, Intel Xeon).", "levels of the glass in our DFT code, once with HSE06 and twice with dielectric-dependent PBE0, 6 runs (105 atoms): 303 to 821 s each on 16 vCPUs (AMD EPYC, Intel Xeon).", "melt and quench of the insulator on the channel with PET-MAD, 10 runs (249 atoms): 720 to 1,982 s each on 16 vCPUs (AMD EPYC, Intel Xeon).", "r²SCAN relaxation of the stack in our DFT code, 10 runs (249 atoms): 350 to 1,482 s each on 16 vCPUs (AMD EPYC, Intel Xeon)."]}